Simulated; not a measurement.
{"formula": "La3Ni2Zn7", "space_group": "R-3m", "property": "optical response and colour of a metal", "method": {"name": "r²SCAN", "program": "dft", "known_error": "In our tests on 21 metals, its reflectance near 633 nm missed the measured one by 4 percentage points in the median, but by 19 to 28 in copper, TiN and AuAl₂, and in an earlier test by 38 in VN."}, "notes": ["The spectrum is that of independent particles, without local fields or spin–orbit coupling. The free electrons' damping isn't calculated, but taken as 0.1 eV. The transitions between bands are smeared by 0.1 eV, and their lifetimes, which would smooth peaks and dips, are left out.", "A reflectance is a flat surface's at normal incidence, and the colour is that of its mirror reflection in daylight. They and ε are means over polarisations. The film is free-standing and has that mean ε, and the sunlight is AM1.5G. The sphere is far smaller than the wavelength, and a value for a range is a mean over photon energy.", "r²SCAN misplaces the f levels of La, so the transitions from or to them are unreliable.", "The lowest plasmon is taken as the first energy at which ε₁ rises through zero with an ε₂ under 2, or under 5 if that zero is sharp. The strongest peak of energy loss can lie far higher. Over 8 eV ε₁ often grazes zero, so the plasmon can be many eV wide, and another zero could have counted. Its energy hasn't been tested against measurement."], "structure": {"cell": {"a": 5.575, "c": 24.807}, "sites": [["La", "3a", 0, 0, 0], ["La", "6c", 0, 0, 0.1542], ["Ni", "6c", 0, 0, 0.3284], ["Zn", "3b", 0, 0, 0.5], ["Zn", "18h", 0.1569, 0.8431, 0.408]], "relaxed_in": "r²SCAN", "starting_structure": "a calculated one from the Alexandria database"}, "values": {"unscreened_plasma_energy_of_free_electrons_eV": 3.35, "least_unscreened_plasma_energy_over_polarisations_eV": 3.0, "polarisation_of_plasmon_and_onset": "across c", "lowest_plasmon_eV": 12.31, "interband_onset_eV": null, "reflectance_percent": {"450 nm": 60, "550 nm": 64, "633 nm": 62, "650 nm": 62}, "permittivity_at_633_nm": {"ε1": -6.2, "ε2": 26}, "interband_ε2": {"0.5 eV": 102, "0.75 eV": 71, "1 eV": 40, "1.25 eV": 34, "1.5 eV": 30, "2 eV": 25, "3 eV": 11, "5 eV": 5.2}, "plasmonic_quality_−ε1/ε2_at_633_nm": 0.24, "colour_CIELAB": {"L*": 84, "a*": -2, "b*": 3, "C*": 3}, "sunlight_absorbed_by_an_opaque_piece_percent": 35, "daylight_through_a_10_nm_film_percent": 20, "width_of_hyperbolic_range_eV": 0.0, "absorption_of_a_small_sphere_in_water_um2_per_um3": {"400 to 700 nm": 15, "700 to 1350 nm": 4.4}, "mean_interband_ε2_from_800_to_2500_nm": 52}, "ground_state": {"method": "r²SCAN", "program": "dft", "energy_above_hull_meV_per_atom": 76, "magnetic_order": "none"}, "notes_on_the_results": {"notes": ["The free electrons' plasma energy is 3.35 eV (3.5 across c and 3.0 along c). The plasmon is given for light polarised across c, where the crystal conducts best. With the transitions between bands, the lowest plasmon lies at 12.31 eV, where that polarisation's ε₁ rises through zero and ε₂, with the free electrons' part, is 0.71.", "For light polarised across c, the ε₂ of the transitions between bands is already over 1 at 0.3 eV, the lowest energy that is looked at, so no onset is given. A clear window, in which it stays under 1 just above the plasmon, is looked for only where the plasmon lies under 5 eV.", "At 633 nm, depending on the polarisation, it reflects 61% across c and 65% along c, a contrast of 4 points.", "The absorption of a small sphere of it in water has no strong, clear peak between 0.5 and 5 eV, but rises to 96 μm² per μm³ by 5 eV. The sphere's plasmon needs ε₁ near −3.5 and a small ε₂.", "From 0.45 eV to 0.62 eV, ε₁ is negative for one polarisation and positive for another. But to count as hyperbolic it has to be larger in size than ε₂ in both, and no such range is 0.05 eV wide. Within that stretch it comes nearest at 0.52 eV, where ε is −26 + 110i across c and 11 + 105i along c."]}, "run_times": {"this_property": ["r²SCAN single point with independent-particle optics (12 atoms, 320 k-points, 190 bands, k·p interpolation between the k-points): 98 s on 4 vCPUs (AMD EPYC)."]}}